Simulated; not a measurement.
{"formula": "La3BeSbS7", "space_group": "P6_3", "property": "Bader charges", "method": {"name": "r²SCAN, with Bader's analysis of the density", "program": "our DFT code", "known_error": "In our tests on over 100 crystals, our DFT code's and VASP's mean charges of an element differed by 0.01 e in the median, and by about 0.3 e at most, in perchlorates, where our DFT code's match a calculation with all the electrons."}, "notes": ["Sites are numbered by element in the order of the structure's list, and are given only where an element's atoms differ by 0.05 e or more.", "A Bader charge is not an oxidation state: in a salt it's usually smaller, and in an alloy it also counts how the atoms share the space.", "Our own script averages the atoms' charges, and gives any maximum of the density on a bond between two like atoms of a non-metal or metalloid to those atoms.", "The values leave out spin–orbit coupling.", "The remaining notes are on the crystal's structure and ground state.", "The gap in r²SCAN is typically 20 to 30% too narrow, by our tests."], "structure": {"cell": {"a": 10.232, "c": 6.36}, "sites": [["La", "6c", 0.143, 0.3977, 0], ["Be", "2b", "1/3", "2/3", 0.4124], ["Sb", "2a", 0, 0, 0.2383], ["S", "2b", "1/3", "2/3", 0.7576], ["S", "6c", 0.0973, 0.2521, 0.5632], ["S", "6c", 0.1142, 0.5917, 0.2822]], "relaxed_in": "r²SCAN", "starting_structure": "a calculated one from the Materials Project"}, "values": {"mean_charges_e": {"La": 1.95, "Be": 1.68, "Sb": 1.12, "S": -1.24}, "charges_of_unlike_sites_e": {"S1": -1.35, "S2": -1.08, "S3": -1.36}, "mean_basin_volumes_Å3": {"La": 21.6, "Be": 2.1, "Sb": 18.7, "S": 29.0}}, "ground_state": {"method": "r²SCAN", "program": "our DFT code", "energy_above_hull_meV_per_atom": 96, "magnetic_order": "none"}, "run_times": {"this_property": ["Our DFT code, r²SCAN single point with Bader charges (24 atoms, 96 k-points): 22 s on 16 vCPUs (AMD EPYC)."]}}